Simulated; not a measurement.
{"formula": "AuInS2", "space_group": "Ibam", "property": "electric field gradients and quadrupole couplings", "method": {"name": "r²SCAN+rVV10", "program": "dft", "known_error": "These runs use's own PAW data, which differ from the ground state's."}, "notes": ["The gradients are for atoms at rest. Vzz is the tensor's principal value of largest size. A coupling is the size of eQVzz/h, for the isotope's tabulated quadrupole moment Q (Stone, IAEA, INDC(NDS)-0833, 2021).", "Spin–orbit coupling is left out, which can move the gradients at and beside Au and In. In our tests it moved some heavy elements' by next to nothing, and Bi's in Bi₂Se₃ by over half.", "The remaining notes are on the crystal's structure and ground state.", "The gap in r²SCAN+rVV10 is typically 20 to 30% too narrow, by our tests."], "structure": {"cell": {"a": 6.471, "b": 8.847, "c": 6.653}, "sites": [["Au", "4c", 0, 0, 0], ["In", "4b", 0.5, 0, 0.25], ["S", "8j", 0.2056, 0.351, 0]], "relaxed_in": "r²SCAN+rVV10", "starting_structure": "a calculated one from the Alexandria database"}, "values": {"sites": {"Au": {"Vzz_1e21_V_per_m2": -50.1, "asymmetry": 0.05, "Vzz_axis": "towards a neighbouring S", "isotope": "197Au", "quadrupole_coupling_size_MHz": 663, "highest_NQR_line_MHz": 331}, "In": {"Vzz_1e21_V_per_m2": -7.23, "asymmetry": 0.16, "isotope": "115In", "quadrupole_coupling_size_MHz": 135, "highest_NQR_line_MHz": 22.5}, "S": {"Vzz_1e21_V_per_m2": -3.52, "asymmetry": 0.08, "isotope": "33S", "quadrupole_coupling_size_MHz": 5.91, "highest_NQR_line_MHz": 2.96}}}, "ground_state": {"method": "r²SCAN+rVV10", "program": "dft", "energy_above_hull_meV_per_atom": 29, "magnetic_order": "none"}, "notes_on_the_results": {"notes": ["Among the atoms of Au, Vzz lies along 2 different directions.", "By Löwdin's projections in the DFT code, Au's d orbitals hold 9.69 electrons, and dxy + dx²−y² − (dxz + dyz)/2 − dz² is +0.23, with z along the axis of Vzz. These counts move charge from anions to cations, so they compare only between sites with like neighbours, and to about 0.03 electron. A positive imbalance makes Vzz more positive, but uneven p orbitals, which aren't counted, often outweigh it.", "The gradient at Au is less sure than the known error says. Those of linear gold(I) were 11 to 38% too small, and those of square-planar gold(III) up to 1.9 mm/s off, most of all where the measured one is near zero.", "The remaining notes are on the crystal's structure and ground state.", "The crystal lies 29 meV per atom above another structure of this formula, one from OQMD in space group R-3m."]}, "run_times": {"this_property": ["r²SCAN+rVV10 single point with electric field gradients (8 atoms, 192 k-points): 24 s on 4 vCPUs (Intel Xeon).", "r²SCAN+rVV10 single point (8 atoms, 192 k-points): 14 s on 4 vCPUs (AMD EPYC).", "Together these used 2.5 vCPU-minutes."]}}